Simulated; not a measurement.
{"formula": "Y3CuGeSe7", "space_group": "P6_3", "property": "point defect", "of": {"defect": "Cu vacancy"}, "method": {"name": "DD-RSH-CAM supercell at one k-point, with the atoms held where r²SCAN left them after a search in PBEsol, and corrected for its size", "program": "VASP 6.6.1, with our DFT code for the band gap and the permittivities, and pydefect 0.10.1 for the correction"}, "notes": ["Charges from +1 to −1 were calculated, in a supercell of 48 atoms whose images lie 10.3 Å apart. There, at one mean-value k-point, away from Γ, VASP relaxed nine defect structures with PBEsol, and then, with r²SCAN, the best at each charge that the defect held. A relaxation stops, often at its first step in the second functional, once it is predicted to gain under 4 meV more in the first or 8 meV in the second, and that gain is counted. One that runs out of steps may have up to 50 meV left. The size correction (after Kumagai and Oba) uses a static permittivity of 16.2 to 16.9 by axis.", "The remaining notes are on the crystal's structure and ground state.", "r²SCAN puts Cu's and Ag's filled d levels too high, so such a compound's gap is typically 0.6 to 1.1 eV too narrow, and can close."], "structure": {"cell": {"a": 10.267, "c": 6.18}, "sites": [["Y", "6c", 0.1406, 0.3573, 0], ["Cu", "2a", 0, 0, 0.4282], ["Ge", "2b", "1/3", "2/3", 0.5832], ["Se", "2b", "1/3", "2/3", 0.2038], ["Se", "6c", 0.0938, 0.5724, 0.7456], ["Se", "6c", 0.1064, 0.2615, 0.4491]], "relaxed_in": "r²SCAN", "starting_structure": "a calculated one from the Materials Project"}, "values": {"host_band_gap_eV": 2.32, "stable_charges": [1, -1], "further_charges_may_be_stable": true, "transition_levels": [{"charges": "+1/-1", "above_valence_band_eV": 0.43, "below_conduction_band_eV": 1.89}]}, "ground_state": {"method": "r²SCAN", "program": "our DFT code", "energy_above_hull_meV_per_atom": 9, "magnetic_order": "none"}, "notes_on_the_results": {"notes": ["VASP then ran DD-RSH-CAM on four of the defect's structures and on the perfect cell, with the atoms held. Those are the states that were stable in r²SCAN or might become so, and the hybrid hasn't tested any other charge. The valence-band top is the perfect cell's highest level, moved by r²SCAN's step from its k-point to the true top, and the gap of 2.3 eV is DD-RSH-CAM's by our DFT code. DD-RSH-CAM's share of exact exchange falls from 100% at short range to 12% at long range, which is the inverse of the crystal's electronic permittivity, and is half way between at 0.4 Å. In our tests DD-RSH-CAM gives Cu₂O its measured gap, but makes those of CuCl, CuBr and CuI 0.5 to 0.8 eV too wide.", "As the Fermi level rises through the gap, the defect's charge goes from +1 to −1. (+1/−1) lies 0.43 eV above the valence-band top and 1.89 eV below the conduction-band bottom. It takes more than one electron at once, but there the charge 0 lies 0.01 eV higher, so near that a negative U isn't shown.", "Counting from the valence-band top, the study from r²SCAN's energies, in HSE06's gap of 2.1 eV, has (+1/0) at 0.09 eV; (0/−1) at 0.24 eV. That puts (+1/0) 1.97 eV and (0/−1) 1.82 eV below HSE06's conduction-band bottom. That study's energy at a charge of 0 isn't plain r²SCAN's, whose self-interaction tends to spread a carrier. The trapped hole's energy is taken from its orbital, as calculated in the same structure without that carrier.", "At a charge of −1, its 3 nearest Se (at first 2.34 Å away) move about 0.05 Å inwards. At a charge of +1, its 3 nearest Se (at first 2.34 Å away) move by up to 0.2 Å outwards and 0.8 Å inwards, and two Se have formed a bond of 2.43 Å."], "on_the_method": {"known_error": "This sort of defect wasn't checked systematically, but donors' levels deeper than 0.1 eV were 0.4 eV from measured ones on average, and anion vacancies' 0.2 eV."}}, "run_times": {"this_property": ["Our DFT code, r²SCAN DFPT permittivity and Born charges with their ground state (24 atoms, 45 k-points, further k-points of its own for the field's response): 85 s on 16 vCPUs (AMD EPYC).", "Our DFT code, RPA@r²SCAN dielectric matrix at one q-point with its ground state (24 atoms, 2 k-points, 2,353 empty bands, 100 eV screening cutoff): 2.2 min on 16 vCPUs (AMD EPYC).", "Our DFT code, DD-RSH-CAM single point (24 atoms, 45 k-points): 4.0 min on 32 vCPUs (AMD EPYC).", "Our DFT code, DD-RSH-CAM's screened stand-in single point with band energies (24 atoms, 45 k-points, bands at 2 k-points): 5.5 min on 32 vCPUs (AMD EPYC).", "Our DFT code, r²SCAN single point (24 atoms, 36 k-points): 33 s on 4 vCPUs (AMD EPYC).", "Our DFT code, HSE06 single point with band energies (24 atoms, 45 k-points, bands at 2 k-points): 3.8 min on 32 vCPUs (AMD EPYC).", "Our DFT code, r²SCAN single point with band energies (24 atoms, 45 k-points, bands at 4 k-points): 33 s on 4 vCPUs (AMD EPYC).", "Our DFT code, r²SCAN DFPT Γ-point phonons, permittivity and Born charges with their ground state (24 atoms, 45 k-points, further k-points of its own for the field's response): 3.3 min on 16 vCPUs (AMD EPYC).", "pydefect, finite-size charge corrections, 17 runs: 2 s each on 4 vCPUs, summing to 34 s.", "Its runs, timed or not, include those on the perfect crystal, and the semilocal search for the defect's structures."]}}